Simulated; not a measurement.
{"formula": "Rh2GeSb", "space_group": "P2_1/m", "property": "Mössbauer parameters", "of": {"nucleus": "121Sb"}, "method": {"name": "r²SCAN", "program": "dft", "known_error": "In our tests its isomer shifts missed 16 measured ones by 0.5 mm/s on average, and its quadrupole couplings missed 83 measured ones of various elements, three of them Sb's, by 10% in the median."}, "notes": ["The parameters are for atoms at rest. Velocities are for the γ ray of 37.13 keV. The coupling is eQVzz, for the ground level's tabulated quadrupole moment Q of −543 mb (Stone, IAEA, INDC(NDS)-0833, 2021).", "The isomer shift is against InSb, from the density at the nucleus by a straight line that is fitted to the measured shifts of 16 sites. In our tests that line put InSb itself at +0.47 mm/s, and not at zero. How well it ranks similar crystals hasn't been tested.", "Spin–orbit coupling is left out, which can move the gradients at and beside Sb. In our tests it moved some heavy elements' by next to nothing, and Bi's in Bi₂Se₃ by over half.", "Where the asymmetry is near 1, the signs and Vzz's axis say little."], "structure": {"cell": {"a": 5.676, "b": 3.739, "c": 6.392, "beta": 90.17}, "sites": [["Rh", "2e", 0.0018, 0.25, 0.2198], ["Rh", "2e", 0.4957, 0.25, 0.3112], ["Ge", "2e", 0.8057, 0.25, 0.5803], ["Sb", "2e", 0.2992, 0.25, 0.9115]], "relaxed_in": "r²SCAN", "starting_structure": "a calculated one from the Open Quantum Materials Database"}, "values": {"sites": {"Sb": {"isomer_shift_mm_per_s": 1.19, "quadrupole_coupling_mm_per_s": 5.59, "Vzz_1e21_V_per_m2": 12.7, "asymmetry": 0.98}}}, "ground_state": {"method": "r²SCAN", "program": "dft", "energy_above_hull_meV_per_atom": 17, "magnetic_order": "none"}, "notes_on_the_results": {"notes": ["At Sb the asymmetry is so near 1 that the quadrupole coupling and Vzz have no sign.", "By Löwdin's projections, Sb's valence shell holds 1.56 s and 3.20 p electrons, of which the p orbital along the axis of Vzz holds 1.13 electrons, and the two across it 1.03 each on average. These counts move charge from anions to cations, so they compare only between sites with like neighbours, and to about 0.03 electron. In our tests an imbalance of under 0.2 electron followed the gradient poorly. In a few test crystals an s electron was worth about −19 mm/s of shift, and a p electron +1.", "The remaining notes are on the crystal's structure and ground state.", "The crystal lies 17 meV per atom above another structure of this formula, one built by analogy with a form of Rh₂GeP, in space group P2_1/c."]}, "run_times": {"this_property": ["r²SCAN single point with electric field gradients, 2 runs (8 atoms): 19 s (1,320 k-points) and 35 s (2,880 k-points) on 16 vCPUs (AMD EPYC).", "r²SCAN single point (8 atoms, 648 k-points): 18 s on 16 vCPUs (AMD EPYC).", "Together these used 19 vCPU-minutes."]}}